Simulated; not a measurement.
{"formula": "C17H15BrO", "space_group": "P-1", "property": "orbital make-up of the electronic states", "method": {"name": "r²SCAN+rVV10, with Löwdin's projections of the states", "program": "our DFT code", "known_error": "In our tests on 61 crystals, our DFT code and VASP agreed within 0.05 eV on a centre and 1 point on a share nine times in ten, but another choice of orbitals often changes a share by 10 to 60% of itself, and typically moves a centre by 0.1 eV, or by 0.3 for an early metal's d and 0.7 for a metal's p."}, "notes": ["Our DFT code projects the states on free atoms' orbitals, made orthogonal by Löwdin's method, and our own script averages over energy, so counts and shares are approximate.", "A shell's centre is the mean energy of the middle 80% of its filled states, over all its element's atoms, and its marks are the means around their 10% and 90% points. Its count includes its share of the bonds, so a formally empty shell has one too.", "What a shell has below the lowest energy that is counted, as in the 2s bands of N, O and F, is left out, so its count can be short.", "Energies are from the valence-band top, and states are counted down to −12 eV. A shell may have gaps between its marks, so its centre is a mean and needn't be a level. Weight in a distant band can pull a mark far out, and the centre too.", "The shares of the highest filled and the lowest empty state are means over any states that are degenerate with them. Those within 0.3 eV can differ, since a flatter band nearby can outweigh that state.", "The rest of the states lies in shells that aren't named, such as most elements' outer s, or in no orbital, as between the atoms.", "These states are calculated without spin–orbit coupling, which would split Br 4p.", "The remaining notes are on the crystal's structure and ground state.", "In a crystal of molecules, the gap in r²SCAN+rVV10 was typically 35 to 45% narrower than by G₀W₀ in our tests."], "values": {"filled_shells": {"C 2p": {"electrons_per_atom": 2.8, "centre_eV": -4.75, "lower_mark_eV": -9.0, "upper_mark_eV": -1.2}, "H 1s": {"electrons_per_atom": 0.7, "centre_eV": -5.42, "lower_mark_eV": -9.4, "upper_mark_eV": -3.1}, "O 2p": {"electrons_per_atom": 4.6, "centre_eV": -3.02, "lower_mark_eV": -6.4, "upper_mark_eV": -0.4}, "Br 4p": {"electrons_per_atom": 5.0, "centre_eV": -2.87, "lower_mark_eV": -6.1, "upper_mark_eV": -1.4}}, "shares_within_0.3_eV_of_the_valence_band_top_percent": {"C 2p": 82, "O 2p": 12, "H 1s": 3, "Br 4p": 1, "the rest": 1}, "shares_within_0.3_eV_of_the_conduction_band_bottom_percent": {"C 2p": 79, "O 2p": 15, "H 1s": 1, "Br 4p": 1, "the rest": 4}, "shares_of_the_highest_filled_state_percent": {"C 2p": 85, "O 2p": 7, "Br 4p": 4, "H 1s": 3, "the rest": 1}, "shares_of_the_lowest_empty_state_percent": {"C 2p": 77, "O 2p": 17, "Br 4p": 1, "H 1s": 1, "the rest": 4}}, "structure": {"cell": {"a": 5.832, "b": 7.495, "c": 15.595, "alpha": 100.08, "beta": 98.55, "gamma": 96.67}, "sites": [["C", "2i", 0.0032, 0.3186, 0.3761], ["C", "2i", 0.0332, 0.7193, 0.5359], ["C", "2i", 0.0466, 0.3925, 0.2115], ["C", "2i", 0.1511, 0.2338, 0.6075], ["C", "2i", 0.1674, 0.2424, 0.5229], ["C", "2i", 0.1728, 0.6769, 0.7742], ["C", "2i", 0.1906, 0.9699, 0.1265], ["C", "2i", 0.1926, 0.7116, 0.691], ["C", "2i", 0.2218, 0.3877, 0.3594], ["C", "2i", 0.2438, 0.4269, 0.2769], ["C", "2i", 0.2919, 0.2128, 0.7612], ["C", "2i", 0.3203, 0.9347, 0.283], ["C", "2i", 0.3249, 0.1863, 0.6727], ["C", "2i", 0.3557, 0.9107, 0.1952], ["C", "2i", 0.4097, 0.2006, 0.9214], ["C", "2i", 0.4486, 0.1677, 0.8274], ["C", "2i", 0.4751, 0.8867, 0.3484], ["H", "2i", -0.0107, 0.266, 0.6294], ["H", "2i", 0.0411, 0.0171, 0.1532], ["H", "2i", 0.1261, 0.8591, 0.0692], ["H", "2i", 0.1388, 0.2711, 0.7782], ["H", "2i", 0.1685, 0.9948, 0.3], ["H", "2i", 0.2779, 0.0823, 0.1012], ["H", "2i", 0.2627, 0.2758, 0.9288], ["H", "2i", 0.3239, 0.7029, 0.8267], ["H", "2i", 0.3267, 0.2207, 0.4969], ["H", "2i", 0.3605, 0.7654, 0.6771], ["H", "2i", 0.3758, 0.4148, 0.4108], ["H", "2i", 0.4112, 0.4844, 0.264], ["H", "2i", 0.3725, 0.0715, 0.944], ["H", "2i", 0.4351, 0.7209, 0.0338], ["H", "2i", 0.4416, 0.9064, 0.4157], ["O", "2i", 0.2298, 0.7198, 0.5157], ["Br", "2i", 0.0791, 0.4387, 0.0975]], "relaxed_in": "r²SCAN+rVV10", "starting_structure": "a measured one from the Crystallography Open Database"}, "ground_state": {"method": "r²SCAN+rVV10", "program": "our DFT code", "energy_above_hull_meV_per_atom": 170, "magnetic_order": "none"}, "notes_on_the_results": {"notes": ["The remaining notes are on the crystal's structure and ground state.", "Its volume ends 8% smaller than in the measured structure from which it began. The calculation leaves out thermal and zero-point expansion."]}, "run_times": {"this_property": ["Our DFT code, r²SCAN+rVV10 single point with density of states (68 atoms, 60 k-points, 320-point k-mesh for the density of states): 4.0 min on 16 vCPUs (Intel Xeon)."]}}